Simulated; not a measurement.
{"formula": "Ag3SbSe2S2", "space_group": "C2", "property": "point defect", "of": {"defect": "Se vacancy"}, "method": {"name": "DD-RSH-CAM supercell at one k-point, with the atoms held where r²SCAN+rVV10 left them after a search in PBEsol, and corrected for its size", "program": "VASP 6.6.1, with our DFT code for the band gap and the permittivities, and pydefect 0.10.1 for the correction", "known_error": "Seven anion vacancies' levels were 0.2 eV from measured ones on average."}, "notes": ["Charges from +2 to 0 were calculated, in a supercell of 48 atoms whose images lie 10.7 Å apart. There, at one mean-value k-point, away from Γ, VASP relaxed five defect structures with PBEsol, and then, with r²SCAN+rVV10, the best at each charge that the defect held. A relaxation stops, often at its first step in the second functional, once it is predicted to gain under 4 meV more in the first or 8 meV in the second, and that gain is counted. One that runs out of steps may have up to 50 meV left. The size correction (after Kumagai and Oba) uses a static permittivity of 10.7 to 14.6 by axis.", "Only the nearest neighbours are listed, so longer bonds may be left out.", "The remaining notes are on the crystal's structure and ground state.", "r²SCAN+rVV10 puts Cu's and Ag's filled d levels too high, so such a compound's gap is typically 0.6 to 1.1 eV too narrow, and can close."], "caution": "Some of these results are doubtful; see the notes after them.", "structure": {"cell": {"a": 12.639, "b": 5.698, "c": 6.149, "beta": 118.61}, "sites": [["Ag", "2a", 0, 0, 0], ["Ag", "4c", 0.2191, 0.3434, 0.2694], ["Sb", "2b", 0, 0.4438, 0.5], ["Se", "4c", 0.1435, 0.169, 0.8354], ["S", "4c", 0.1099, 0.6717, 0.3511]], "relaxed_in": "r²SCAN+rVV10", "starting_structure": "a calculated one from the Open Quantum Materials Database"}, "values": {"host_band_gap_eV": 1.26, "stable_charges": [0], "further_charges_may_be_stable": true, "transition_levels": []}, "ground_state": {"method": "r²SCAN+rVV10", "program": "our DFT code", "energy_above_hull_meV_per_atom": 42, "magnetic_order": "none"}, "notes_on_the_results": {"notes": ["VASP then ran DD-RSH-CAM on one of the defect's structures and on the perfect cell, with the atoms held. Those are the states that were stable in r²SCAN or might become so, and the hybrid hasn't tested any other charge. The valence-band top is the perfect cell's highest level, moved by r²SCAN's step from its k-point to the true top, and the gap of 1.3 eV is DD-RSH-CAM's by our DFT code. These values leave out spin–orbit coupling, which hardly changes the ground state's gap. DD-RSH-CAM's share of exact exchange falls from 100% at short range to 10% at long range, which is the inverse of the crystal's electronic permittivity, and is half way between at 0.4 Å.", "The defect is neutral at every Fermi level, with no level found in the gap. No positive state was found to be stable in the gap. No negative state was found to be stable in the gap.", "Counting from the valence-band top, the study from r²SCAN+rVV10's energies, in HSE06's gap of 1.1 eV, has no level in the gap.", "At a charge of 0, one Ag atom nearby moves 1.0 Å away from the site, and then has 2 S at 2.42 to 2.45 Å and 1 Se at 2.61 Å, while 2 other Ag atoms move 0.6 to 0.9 Å.", "At a charge of 0, DD-RSH-CAM leaves a force of 0.9 eV/Å, net of any in the perfect cell, on an atom, so that state might gain up to some tenths of an eV by relaxing.", "No run was made at a negative charge, since the search stops where PBEsol shows no level of the defect's own for more electrons, so such a state isn't ruled out.", "The remaining notes are on the crystal's structure and ground state.", "The crystal's relaxation moved far from the starting structure."]}, "run_times": {"this_property": ["Our DFT code, r²SCAN DFPT permittivity and Born charges with their ground state (8 atoms, 200 k-points, further k-points of its own for the field's response): 76 s on 16 vCPUs (AMD EPYC).", "Our DFT code, RPA@r²SCAN dielectric matrix at one q-point with its ground state (8 atoms, 4 k-points, 811 empty bands, 150 eV screening cutoff): 19 s on 16 vCPUs (AMD EPYC).", "Our DFT code, DD-RSH-CAM single point (8 atoms, 75 k-points): 95 s on 16 vCPUs (AMD EPYC).", "Our DFT code, DD-RSH-CAM's screened stand-in single point with band energies (8 atoms, 75 k-points, bands at 2 k-points): 2.2 min on 16 vCPUs (AMD EPYC).", "Our DFT code, r²SCAN single point, 2 runs (8 atoms): 22 s (200 k-points) and 46 s (48 k-points) on 4 vCPUs.", "Our DFT code, r²SCAN single point with band energies (8 atoms, 120 k-points, bands at 172 k-points): 19 s on 16 vCPUs (AMD EPYC).", "Our DFT code, r²SCAN single point with band energies (8 atoms, 120 k-points, bands at 5 k-points): 25 s on 4 vCPUs (AMD EPYC).", "Our DFT code, HSE06 single point with band energies (8 atoms, 75 k-points, bands at 2 k-points): 96 s on 16 vCPUs (AMD EPYC).", "Our DFT code, r²SCAN single point with band energies (8 atoms, 5×5×5 k-mesh, bands at 4 k-points): 16 s on 4 vCPUs (AMD EPYC).", "Our DFT code, r²SCAN DFPT Γ-point phonons, permittivity and Born charges with their ground state (8 atoms, 200 k-points, further k-points of its own for the field's response): 2.3 min on 16 vCPUs (AMD EPYC).", "pydefect, finite-size charge corrections, 3 runs: 2 s each on 4 vCPUs (AMD EPYC), summing to 6 s.", "Its runs, timed or not, include those on the perfect crystal, and the semilocal search for the defect's structures."]}}